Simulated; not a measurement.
{"material": "amorphous Sr₀.₇Dy₀.₃O₁.₁₅ on 4H-SiC", "family": "amorphous insulators on GaN and silicon carbide", "design": {"channel": "4H-SiC", "host": "Sr", "guest": "Dy", "share": 0.3, "nitrogen": 0}, "what": "one cell of amorphous Sr₀.₇Dy₀.₃O₁.₁₅", "formula": "Dy14Sr32O53", "method": "Quenched from the melt with the learned potential PET-MAD, which also gave the vibrations, and relaxed with its cell in r²SCAN (our DFT code). The gap with vibrations is from one snapshot, so its difference from the gap at rest is noisy. A gap is at Γ. It passes over one filled level for every 20 anions, and up to as many empty ones that are spread over fewer than ten atoms. Our DFT code is version 0.2.0, and VASP is version 6.6.1, in our patched build r10. PET-MAD gives forces in two ways, as the gradient of its energy and by a quicker direct prediction, which needn't agree with it. This cell was quenched with the gradient, and the glasses in the method's own check against measurements with the direct forces. The optical permittivity is from r²SCAN in VASP.", "check_against_measurements": {"summary": "Barriers for holes were compared with 18 photoemission values from three groups, mostly of simple oxides on GaN. A change of insulator within one group's values was 0.63 eV off, against 1.03 eV for predicting no change, but among the metal oxides alone it was hardly better than predicting no change. Barriers for electrons failed the same check (1.6 eV off, no better than no change), and oxynitrides, the interface's own dipole and the other properties are unchecked.", "properties": {"barrier for holes": {"bar": "missed, with an error in a change of 0.63 eV, where 0.5 was allowed and predicting no change gives 1.03", "least_change_taken_as_resolved": "0.65 eV"}}, "failed": {"barrier for electrons": "an error in a change of 1.63 eV, against a bar of 0.50 and 1.60 for predicting no change"}}, "known_limit": "Against 12 measured cases on GaN and SiC, ten of this method's conduction edges were within about 0.8 eV, as often high as low. MgO's was about 3 eV too low, and that of an oxide of Al and Ti 1.5 eV too high. So a change in the barrier for electrons between insulators was no better than predicting none. Where our DFT code holds a lanthanide's 4f shell in the core, it uses pslibrary's PAW files with an added f projector. That projector was set by agreement with VASP, so a repeat in VASP isn't wholly independent.", "caveats": ["The learned potential treated Dy as Y. DFT has Dy with its 4f shell in the core, so the edges leave out any 4f levels.", "By our own rule, a cell is partly crystallised if its cations' strongest Bragg peak is over half a perfect crystal's. Glassy ones have 0.15 to 0.4 of it, and some lie between.", "The hybrid's gaps of these glasses can miss those of real films by about 2 eV either way. Silica's is 9.9 eV against a measured 8.9 (Afanas'ev and Stesmans, 2000), and MgO's barriers on GaN are 2.3 eV for holes and 0.1 for electrons, against a measured 1.2 and 2.8 (Supardan and colleagues, 2019)."], "quench_ps": 13.8, "partly_crystallised": false, "density_g_cm3": 5.389, "optical_permittivity_zz": 3.436, "gap_ev": {"r2scan": 2.757, "hse06": 3.692, "dielectric_dependent_pbe0": 4.761, "dielectric_dependent_pbe0_with_vibrations": 4.533}, "cations": {"Dy": {"anions_around": 5.5, "median_bond_angstrom": 2.27}, "Sr": {"anions_around": 5.406, "median_bond_angstrom": 2.515}}, "largest_force_left_ev_angstrom": 0.039, "structure_from_learned_potential": {"lattice_angstrom": [[12.253, 0.0, 0.0], [0.0, 12.253, 0.0], [0.0, 0.0, 12.253]], "sites_fractional": [["O", 0.4361, 0.3064, 0.3613], ["Dy", 0.2861, 0.3755, 0.4256], ["Sr", 0.0498, 0.2613, 0.2704], ["Dy", 0.8558, 0.6165, 0.6389], ["Sr", 0.7598, 0.8827, 0.0943], ["O", 0.8315, 0.5726, 0.3063], ["Sr", 0.0104, 0.8737, 0.5579], ["Dy", 0.0174, 0.1295, 0.49], ["Dy", 0.2305, 0.2101, 0.6423], ["Sr", 0.0796, 0.0432, 0.0378], ["O", 0.306, 0.82, 0.6976], ["O", 0.1393, 0.2744, 0.4935], ["Sr", 0.5028, 0.7454, 0.6473], ["Sr", 0.6275, 0.2097, 0.2864], ["O", 0.7342, 0.0683, 0.1725], ["O", 0.8796, 0.2197, 0.3886], ["O", 0.5105, 0.2708, 0.1166], ["O", 0.3891, 0.5774, 0.1521], ["Sr", 0.8876, 0.8254, 0.8595], ["O", 0.0266, 0.2335, 0.0772], ["Sr", 0.376, 0.6929, 0.3915], ["Dy", 0.2227, 0.5342, 0.2023], ["O", 0.1541, 0.5266, 0.0284], ["O", 0.3588, 0.091, 0.6386], ["O", 0.7361, 0.2534, 0.9141], ["Sr", 0.8352, 0.2051, 0.0687], ["O", 0.3514, 0.3313, 0.5926], ["Sr", 0.7371, 0.8861, 0.6024], ["O", 0.5941, 0.4544, 0.8018], ["Sr", 0.4135, 0.4683, 0.7246], ["O", 0.4289, 0.5885, 0.5693], ["O", 0.5798, 0.8381, 0.0447], ["Sr", 0.2277, 0.6394, 0.6055], ["O", 0.5749, 0.6103, 0.3327], ["Sr", 0.3247, 0.0989, 0.8644], ["O", 0.037, 0.0479, 0.3349], ["O", 0.6748, 0.8164, 0.2595], ["Dy", 0.5412, 0.705, 0.1671], ["Sr", 0.8319, 0.0028, 0.3387], ["Sr", 0.6001, 0.5066, 0.5074], ["O", 0.5108, 0.0395, 0.8927], ["Sr", 0.5218, 0.4457, 0.2258], ["Sr", 0.0081, 0.1168, 0.7809], ["O", 0.0722, 0.7407, 0.8689], ["Sr", 0.8124, 0.5471, 0.1167], ["O", 0.1554, 0.8872, 0.1244], ["Dy", 0.9958, 0.3925, 0.5504], ["O", 0.8859, 0.0191, 0.9205], ["O", 0.6678, 0.3233, 0.4425], ["Dy", 0.5151, 0.8594, 0.8878], ["O", 0.6248, 0.5633, 0.0683], ["O", 0.1286, 0.0478, 0.6016], ["Sr", 0.7581, 0.3617, 0.7487], ["O", 0.6978, 0.6874, 0.5523], ["O", 0.9928, 0.4202, 0.3777], ["O", 0.8447, 0.5511, 0.7977], ["O", 0.6671, 0.8662, 0.7839], ["O", 0.8238, 0.4579, 0.5488], ["O", 0.8745, 0.0274, 0.5458], ["Dy", 0.208, 0.8431, 0.8409], ["O", 0.6627, 0.197, 0.6697], ["O", 0.3403, 0.8394, 0.9595], ["O", 0.2538, 0.5598, 0.7865], ["O", 0.148, 0.0007, 0.8539], ["O", 0.9027, 0.8031, 0.3991], ["Sr", 0.0667, 0.5517, 0.831], ["Sr", 0.1028, 0.8603, 0.3075], ["Sr", 0.5602, 0.0839, 0.0716], ["Sr", 0.5336, 0.9341, 0.3429], ["O", 0.2432, 0.5418, 0.3973], ["Dy", 0.7671, 0.1851, 0.5314], ["Sr", 0.173, 0.3218, 0.0006], ["O", 0.2718, 0.1034, 0.0519], ["Dy", 0.8142, 0.3966, 0.3582], ["O", 0.8612, 0.7255, 0.035], ["Dy", 0.2944, 0.9335, 0.5681], ["O", 0.9337, 0.2442, 0.6328], ["Dy", 0.3291, 0.9234, 0.1198], ["Sr", 0.6936, 0.0826, 0.8233], ["O", 0.4892, 0.6875, 0.8369], ["Sr", 0.5022, 0.2013, 0.5476], ["O", 0.1131, 0.6678, 0.2389], ["Sr", 0.6035, 0.3717, 0.9823], ["O", 0.0344, 0.5598, 0.6102], ["O", 0.8895, 0.788, 0.6717], ["O", 0.4079, 0.8059, 0.2324], ["O", 0.1821, 0.2445, 0.81], ["Sr", 0.3401, 0.6267, 0.9519], ["O", 0.1853, 0.8079, 0.4825], ["O", 0.752, 0.3591, 0.1914], ["O", 0.6569, 0.0709, 0.4374], ["Sr", 0.0191, 0.6127, 0.39], ["Sr", 0.3495, 0.2062, 0.2042], ["Dy", 0.7439, 0.7051, 0.3733], ["O", 0.4408, 0.0385, 0.2147], ["Sr", 0.6661, 0.6232, 0.8778], ["O", 0.4403, 0.8618, 0.4975], ["O", 0.2212, 0.356, 0.2365], ["Sr", 0.0568, 0.718, 0.0652]]}, "structure_after_r2scan": {"lattice_angstrom": [[12.041, 0.152, -0.21], [0.152, 12.029, -0.185], [-0.21, -0.185, 12.618]], "sites_fractional": [["O", 0.4279, 0.2931, 0.3643], ["Dy", 0.2777, 0.3729, 0.4193], ["Sr", 0.0453, 0.2614, 0.2638], ["Dy", 0.8586, 0.6246, 0.6346], ["Sr", 0.723, 0.8665, 0.0937], ["O", 0.8223, 0.5766, 0.2991], ["Sr", 0.0219, 0.8734, 0.5522], ["Dy", 0.026, 0.1268, 0.4868], ["Dy", 0.2306, 0.2299, 0.643], ["Sr", 0.0923, 0.0308, 0.0118], ["O", 0.3608, 0.8785, 0.7412], ["O", 0.1386, 0.2756, 0.4859], ["Sr", 0.525, 0.7567, 0.6575], ["Sr", 0.631, 0.1922, 0.2796], ["O", 0.7382, 0.0556, 0.1636], ["O", 0.8889, 0.2234, 0.3894], ["O", 0.4968, 0.2789, 0.1179], ["O", 0.3866, 0.5718, 0.159], ["Sr", 0.8811, 0.8322, 0.8578], ["O", 0.034, 0.2195, 0.0768], ["Sr", 0.3891, 0.6959, 0.4139], ["Dy", 0.2194, 0.535, 0.2047], ["O", 0.163, 0.5206, 0.027], ["O", 0.3679, 0.116, 0.638], ["O", 0.7187, 0.2443, 0.9185], ["Sr", 0.8407, 0.1765, 0.0494], ["O", 0.3402, 0.3606, 0.5913], ["Sr", 0.7508, 0.8928, 0.5849], ["O", 0.5976, 0.4509, 0.8181], ["Sr", 0.4223, 0.4976, 0.7361], ["O", 0.4408, 0.5985, 0.5798], ["O", 0.5246, 0.8414, 0.0589], ["Sr", 0.228, 0.6128, 0.588], ["O", 0.564, 0.6068, 0.344], ["Sr", 0.3185, 0.0771, 0.8429], ["O", 0.0438, 0.0061, 0.362], ["O", 0.6613, 0.8082, 0.2618], ["Dy", 0.523, 0.7004, 0.1783], ["Sr", 0.8406, 0.9826, 0.3349], ["Sr", 0.6067, 0.5045, 0.5153], ["O", 0.5101, 0.0334, 0.8892], ["Sr", 0.5154, 0.4347, 0.2444], ["Sr", 0.0081, 0.1051, 0.7585], ["O", 0.0608, 0.7389, 0.8819], ["Sr", 0.8102, 0.5532, 0.1181], ["O", 0.1637, 0.8981, 0.1309], ["Dy", 0.9879, 0.3949, 0.5339], ["O", 0.8852, 0.034, 0.9008], ["O", 0.6663, 0.3218, 0.4302], ["Dy", 0.4919, 0.8512, 0.885], ["O", 0.6198, 0.5815, 0.0719], ["O", 0.1436, 0.0586, 0.6041], ["Sr", 0.7588, 0.3534, 0.7646], ["O", 0.6939, 0.6915, 0.5579], ["O", 0.9917, 0.4257, 0.3629], ["O", 0.8468, 0.5506, 0.7846], ["O", 0.6634, 0.8438, 0.8077], ["O", 0.8206, 0.4778, 0.5207], ["O", 0.8865, 0.0343, 0.5529], ["Dy", 0.2101, 0.8072, 0.8232], ["O", 0.6682, 0.2004, 0.661], ["O", 0.3177, 0.8148, 0.9605], ["O", 0.245, 0.6115, 0.7817], ["O", 0.1423, 0.9748, 0.8331], ["O", 0.873, 0.799, 0.4289], ["Sr", 0.0642, 0.5535, 0.8306], ["Sr", 0.1715, 0.8547, 0.3098], ["Sr", 0.55, 0.0947, 0.0593], ["Sr", 0.5275, 0.9377, 0.3488], ["O", 0.2529, 0.5459, 0.3915], ["Dy", 0.773, 0.1884, 0.526], ["Sr", 0.1763, 0.3107, 0.9981], ["O", 0.2871, 0.0932, 0.0358], ["Dy", 0.8088, 0.3971, 0.3461], ["O", 0.852, 0.7277, 0.0322], ["Dy", 0.3115, 0.9455, 0.592], ["O", 0.9335, 0.2555, 0.6257], ["Dy", 0.343, 0.92, 0.1106], ["Sr", 0.6821, 0.0772, 0.8136], ["O", 0.4855, 0.673, 0.8357], ["Sr", 0.5005, 0.2173, 0.5434], ["O", 0.1055, 0.6739, 0.2405], ["Sr", 0.6047, 0.3795, 0.0002], ["O", 0.0342, 0.5576, 0.601], ["O", 0.9001, 0.7977, 0.6719], ["O", 0.383, 0.8117, 0.2521], ["O", 0.1818, 0.2453, 0.8087], ["Sr", 0.3455, 0.6149, 0.9652], ["O", 0.2084, 0.8014, 0.5152], ["O", 0.7417, 0.3587, 0.1846], ["O", 0.6725, 0.0627, 0.4304], ["Sr", 0.0033, 0.6217, 0.3817], ["Sr", 0.3424, 0.2023, 0.1985], ["Dy", 0.7268, 0.698, 0.3801], ["O", 0.4539, 0.0431, 0.2119], ["Sr", 0.6738, 0.6282, 0.8813], ["O", 0.4539, 0.8748, 0.5114], ["O", 0.2154, 0.3566, 0.2392], ["Sr", 0.0562, 0.7317, 0.0676]]}, "run_times": ["r²SCAN and HSE06 on the channel's crystal in our DFT code (8 atoms): 8 s on 16 vCPUs (Intel Xeon).", "melt and quench of the insulator on the channel with PET-MAD, 10 runs (266 atoms): 565 to 1,696 s each on 16 vCPUs (AMD EPYC, Intel Xeon).", "r²SCAN relaxation of the stack in our DFT code, 10 runs (362 atoms): 234 to 939 s each on 16 vCPUs (AMD EPYC, Intel Xeon).", "melt, quench and vibrations of the glass with PET-MAD, on its energy's gradient, 6 runs (99 atoms): 2,549 to 3,080 s each on 4 vCPUs (AMD EPYC).", "r²SCAN relaxation of the glass in our DFT code, 6 runs (99 atoms): 156 to 562 s each on 16 vCPUs (AMD EPYC, Intel Xeon).", "levels of the glass in our DFT code, once with HSE06 and twice with dielectric-dependent PBE0, 6 runs (99 atoms): 251 to 494 s each on 16 vCPUs (AMD EPYC, Intel Xeon)."]}